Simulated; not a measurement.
{"formula": "Mn2Co", "space_group": "I4/mmm", "property": "relaxed structure and formation energy", "method": {"name": "r²SCAN", "program": "dft", "known_error": "On magnetic metals in our tests, it missed measured formation enthalpies by 0.08 eV per atom and volumes by 2% on average. Its competing phases and elements may have used any of our builds. Put on one zero, their energies agreed within 0.13 meV per atom in nine of ten, but about one magnetic run in fifty ended in another state."}, "notes": ["A learned potential took the relaxation's first steps, and DFT finished it. No distortion of lower symmetry was looked for, except any that an order of spins or orbitals brings, so the crystal may be unstable against one.", "The hull is built from a list of measured and predicted phases of these elements, in the same method. Most of those were relaxed by a learned potential and then loosely by DFT, which in a few left the potential's cell as it was.", "In our tests the cohesive energies of 22 transition metals missed by 0.4 eV per atom on average, and a compound carries its elements' errors in proportion.", "The states at the Fermi level are averaged over about 0.1 eV.", "The formation energy is relative to antiferromagnetic δ-Mn (lower in r²SCAN than its usual form) and ferromagnetic fcc Co (lower in r²SCAN than its usual form).", "r²SCAN puts the magnetic metals Cr, Fe and Co too low in energy beside many of their compounds, so one that has been made can seem unstable, most of all where that element is among its competing phases. In our tests, the formation energies of CoSb, Co₂P, Zr₂Co, HfCo₂, FeGe, FeSi and Cr₃Si lay about 0.1 to 0.2 eV per atom above measured ones, but those of Pt's alloys with Cr or Fe (CrPt₃, FePt, FePt₃ and Fe₃Pt) lay about as far below.", "r²SCAN can give a metal moments that are too large, or that the real one lacks, and can choose the wrong order.", "r²SCAN's large moments on Mn made several metals' volumes over 5% too large in our tests."], "caution": "Some of these results are doubtful; see the notes after them.", "structure": {"cell": {"a": 2.974, "c": 8.509}, "sites": [["Mn", "4e", 0, 0, 0.3385], ["Co", "2a", 0, 0, 0]], "relaxed_in": "r²SCAN", "before_relaxation": {"source": "a calculated one from the Alexandria database", "space_group": "C2/m", "cell": {"a": 9.03, "b": 2.458, "c": 5.857, "beta": 103.52}, "sites": [["Mn", "4i", 0.1375, 0, 0.0228], ["Mn", "4i", 0.1926, 0, 0.6436], ["Co", "4i", 0.4704, 0, 0.6932]]}}, "values": {"formation_energy_eV_per_atom": -0.227, "energy_above_hull_meV_per_atom": 0, "cohesive_energy_eV_per_atom": 3.95, "band_gap_eV": 0.0, "states_at_fermi_level_per_eV_per_atom": 0.15, "unenhanced_sommerfeld_coefficient_mJ_per_K2_per_mol_of_atoms": 0.36, "density_g_per_cm3": 7.45, "volume_Å3_per_atom": 12.54, "magnetic_order": "antiferromagnetic", "kind_of_order_is_decided_in_this_method": true, "net_moment_μB_per_formula_unit": 0.0, "dimensions_of_bonding": 3, "is_polar": false, "nearest_neighbours_Å": {"Mn–Co": 2.51}, "neighbours": {"Mn": "5 Co (4 at 2.51 and 1 at 2.88 Å) and 9 Mn (4 at 2.59, 1 at 2.75 and 4 at 2.97 Å)", "Co": "10 Mn (8 at 2.51 and 2 at 2.88 Å)"}, "shortest_distances_of_other_pairs_Å": {"Co–Co": 2.97}, "lowest_mixture_of_other_formulas": [{"formula": "Mn5Co3", "space_group": "Cmmm", "share_of_atoms": 0.533, "formation_energy_eV_per_atom": -0.164, "structure_is_from": "Alexandria"}, {"formula": "Mn5Co2", "space_group": "R-3m", "share_of_atoms": 0.467, "formation_energy_eV_per_atom": -0.13, "structure_is_from": "Alexandria"}], "energy_above_that_mixture_meV_per_atom": -79}, "notes_on_the_results": {"notes": ["The crystal's relaxation moved far from the starting structure.", "The crystal's relaxation began in space group C2/m with 6 atoms in the primitive cell, and ended within 0.03 Å of the higher symmetry of space group I4/mmm.", "Another structure of this formula, one from Alexandria in space group I4_1/amd, lies 198 meV per atom above the crystal.", "The relaxed crystal is itself among the listed phases, one from our own calculations.", "It has no gap, as the valence and conduction bands overlap, by at least 0.28 eV."]}, "run_times": {"relaxation_and_ground_state": ["The learned potential PET-OMat, first guess at the structure, which DFT may not use (6 atoms): 12 s on 4 vCPUs (Intel Xeon).", "r²SCAN single point (6 atoms, 144 k-points, spin-polarised): 3.1 min on 4 vCPUs (AMD EPYC).", "r²SCAN relaxation, 9 runs (spin-polarised): from 14 s (12 atoms, 264 k-points, 5 steps) to 63 s (6 atoms, 525 k-points, 16 steps) on 16 vCPUs (AMD EPYC), summing to 4.3 min.", "r²SCAN single point, 32 runs (6 atoms, spin-polarised, light settings): from 15 s (675 k-points) to 84 s (600 k-points) on 4 vCPUs (AMD EPYC), summing to 18 min.", "r²SCAN single point, 35 runs (spin-polarised): from 5 s (6 atoms, 756 k-points, light settings) to 21 s (12 atoms, 392 k-points, light settings) on 16 vCPUs (AMD EPYC), summing to 7.7 min.", "r²SCAN single point with band energies, 7 runs (6 atoms, 1,176 k-points, spin-polarised): from 14 s (bands at 10 k-points) to 23 s (bands at 650 k-points) on 16 vCPUs (AMD EPYC), summing to 2.2 min.", "Together these used 5.2 vCPU-hours."]}}